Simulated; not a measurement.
{"formula": "Ni3FeSe8", "space_group": "C2/m", "property": "orbital make-up of the electronic states", "method": {"name": "r²SCAN+rVV10, with Löwdin's projections of the states", "program": "our DFT code", "known_error": "In our tests on 61 crystals, our DFT code and VASP agreed within 0.05 eV on a centre and 1 point on a share nine times in ten, but another choice of orbitals often changes a share by 10 to 60% of itself, and typically moves a centre by 0.1 eV, or by 0.3 for an early metal's d and 0.7 for a metal's p."}, "notes": ["Our DFT code projects the states on free atoms' orbitals, made orthogonal by Löwdin's method, and our own script averages over energy, so counts and shares are approximate.", "A shell's centre is the mean energy of the middle 80% of its filled states, over all its element's atoms, and its marks are the means around their 10% and 90% points. Its count includes its share of the bonds, so a formally empty shell has one too.", "Energies are from the Fermi level, and states are counted down to −12 eV, or −17 for Se 4p. A shell may have gaps between its marks, so its centre is a mean and needn't be a level. Weight in a distant band can pull a mark far out, and the centre too.", "Densities of states are of both spins, and are converged to about 5%, except beside narrow peaks and in dips. Those at the Fermi level are averaged over about 0.1 eV, so beside a steep edge they take in its tail.", "The rest of the states lies in shells that aren't named, such as most elements' outer s, or in no orbital, as between the atoms. Most metals' empty p shells aren't projected on, so their neighbours' counts and shares take in part of that weight.", "These states are calculated without spin–orbit coupling, which would split Se 4p.", "The remaining notes are on the crystal's structure and ground state.", "Without a U, r²SCAN+rVV10 can turn an insulating sulfide or selenide with moments into a metal, as r²SCAN did GaV₄S₈ in our tests, though most such metals had no gap in HSE06 either.", "r²SCAN+rVV10 can give a metal moments that are too large, or that the real one lacks, and can choose the wrong order."], "caution": "The crystal's structure or ground state is in some doubt; see the notes after the results.", "values": {"filled_shells": {"Ni 3d": {"electrons_per_atom": 8.6, "centre_eV": -2.84, "lower_mark_eV": -4.5, "upper_mark_eV": -1.6}, "Fe 3d": {"electrons_per_atom": 6.6, "centre_eV": -2.68, "lower_mark_eV": -4.7, "upper_mark_eV": -0.5}, "Se 4p": {"electrons_per_atom": 4.3, "centre_eV": -3.69, "lower_mark_eV": -6.1, "upper_mark_eV": -1.0}}, "states_at_the_fermi_level_per_eV_per_atom": 0.43, "mean_states_per_eV_per_atom_in_ranges_from_the_fermi_level": {"−1.5 to 0 eV": 0.51, "−0.3 to 0 eV": 0.38, "0 to 0.3 eV": 0.55, "0 to 1.5 eV": 0.72}, "shares_at_the_fermi_level_percent": {"Se 4p": 47, "Fe 3d": 24, "Ni 3d": 24, "the rest": 5}, "states_at_the_fermi_level_per_eV_per_atom_of_its_element": {"Ni 3d": 0.41, "Fe 3d": 1.25, "Se 4p": 0.3}}, "structure": {"cell": {"a": 12.234, "b": 7.068, "c": 5.101, "beta": 89.58}, "sites": [["Ni", "2a", 0, 0, 0], ["Ni", "4e", 0.25, 0.25, 0], ["Fe", "2b", 0, 0.5, 0], ["Se", "4i", 0.1659, 0, 0.2353], ["Se", "4i", 0.3343, 0, 0.7548], ["Se", "8j", 0.0843, 0.2511, 0.7545]], "relaxed_in": "r²SCAN+rVV10", "starting_structure": "a calculated one from the Alexandria database"}, "ground_state": {"method": "r²SCAN+rVV10", "program": "our DFT code", "energy_above_hull_meV_per_atom": 33, "magnetic_order": "antiferromagnetic"}, "notes_on_the_results": {"notes": ["Within 1.5 eV of the Fermi level the density of states, per eV and atom and averaged over about 0.1 eV, is highest (1.01) at +1.40 eV. Within 1.5 eV of the Fermi level it is lowest (0.38) at −0.15 eV.", "The remaining notes are on the crystal's structure and ground state.", "The crystal's relaxation moved far from the starting structure.", "The crystal's structure is within 0.1 Å of space group P-3m1."]}, "run_times": {"this_property": ["Our DFT code, r²SCAN+rVV10 single point with density of states (24 atoms, 144 k-points, 847-point k-mesh for the density of states, spin-polarised): 13 min on 16 vCPUs (AMD EPYC)."]}}